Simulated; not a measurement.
{"formula": "Sr2CaP4", "space_group": "Fdd2", "property": "electric field gradients and quadrupole couplings", "method": {"name": "r²SCAN+rVV10", "program": "dft", "known_error": "In our tests on 74 crystals, 83 quadrupole couplings of various elements lay typically 10% from the measured ones, and within 25% four times in five, though small ones can be far off."}, "notes": ["The gradients are for atoms at rest. Vzz is the tensor's principal value of largest size. A coupling is the size of eQVzz/h, for the isotope's tabulated quadrupole moment Q (Stone, IAEA, INDC(NDS)-0833, 2021). A site's number counts its element's sites in the structure's order."], "caution": "Some of these results are doubtful; see the notes after them.", "values": {"sites": {"Sr": {"Vzz_1e21_V_per_m2": -2.14, "asymmetry": 0.96, "isotope": "87Sr", "quadrupole_coupling_size_MHz": 15.8, "highest_NQR_line_MHz": 2.43}, "Ca": {"Vzz_1e21_V_per_m2": 2.85, "asymmetry": 0.55, "Vzz_axis": "at 86° to its shortest bond (to P)", "isotope": "43Ca", "quadrupole_coupling_size_MHz": 2.82, "highest_NQR_line_MHz": 0.584}, "P1": {"Vzz_1e21_V_per_m2": -9.96, "asymmetry": 0.74}, "P2": {"Vzz_1e21_V_per_m2": 10.9, "asymmetry": 0.1}}}, "structure": {"cell": {"a": 14.197, "b": 17.255, "c": 5.632}, "sites": [["Sr", "16b", 0.0023, 0.1688, 0], ["Ca", "8a", 0, 0, 0.4885], ["P", "16b", 0.0799, 0.4991, 0.4914], ["P", "16b", 0.0958, 0.1724, 0.5006]], "relaxed_in": "r²SCAN+rVV10", "starting_structure": "a calculated one, made by putting other elements into a structure from the Materials Project or the Crystallography Open Database and relaxing it with the learned potential PET-OMat"}, "ground_state": {"method": "r²SCAN+rVV10", "program": "dft", "energy_above_hull_meV_per_atom": 14, "magnetic_order": "none"}, "notes_on_the_results": {"notes": ["Where the asymmetry is near 1, Vzz's sign and axis say little.", "The remaining notes are on the crystal's structure and ground state.", "At its size, the gap in r²SCAN+rVV10 is typically 20 to 40% too narrow, by our tests, and can be under half the real one."]}, "run_times": {"this_property": ["r²SCAN+rVV10 single point with electric field gradients (14 atoms, 160 k-points): 13 s on 16 vCPUs (AMD EPYC)."]}}